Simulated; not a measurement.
{"film": "amorphous InGaZnO₄", "defect": "one added F", "series": "Added F atoms in amorphous InGaZnO₄, from site to site", "method": "Plane-wave PAW DFT in our DFT code, at the one k-point (¼, ¼, ¼) and at the film's own fixed lattice. r²SCAN found the structures, with the middle of a smooth cutoff at 330 eV in the searches and then at 540 eV. HSE06, DD-PBE0 and HISS are single points at those structures, at 510 eV. DD-PBE0 has 1/ε∞ = 0.276 of exact exchange, by the film's calculated ε∞, and HISS is a double range-separated hybrid. An even number of electrons was relaxed without spin, and then tested for a lower magnetic state in r²SCAN, but not in the hybrids. \"HSE06, relaxed\" is no single point, but has each structure converged again in HSE06. At each charge DFT relaxed starting structures about the site. Where a first round of those gave a form of the wanted sort, with an even number of electrons, a learned potential proposed more. The lowest form of that sort was taken, which needn't be the lowest in the cell. Where hops were searched, it then settled, step by step, into any lower minimum that it reaches with its charge kept, either over less than 0.2 eV or, if that minimum is no hop away, by a way no higher than its lowest hop. The film wasn't annealed about it. Only the ion F⁻ was searched, between the film's atoms or in the place of an O that it pushes out. The first starts lay within about 3.5 Å of the chosen O, and were followed wherever they relaxed to. A formation energy has the Fermi level at the same method's conduction edge, counts F from ½F₂ at rest, and has Kumagai and Oba's correction for a charge's images. The edges are from a 2×2×2 mesh through Γ. Electrons that spread over more than a quarter of the atoms are the band's, and give no value. Atoms' charges and spins, lengths and harmonic wavenumbers are r²SCAN's, the last with all but the defect's own atoms held. A free energy adds the ideal gases, those atoms' modes and an O₂'s spin states, less the chosen O's three modes for each O of the film that those atoms include or replace, and no other change in the film's vibrations or edges. To see whether the glass itself had relaxed, each of r²SCAN's forms was undone and relaxed, which can miss a gain. A form one hop away wasn't, and may include one. It's the end of a hop that was recorded, and others may end lower. In, Ga and Zn count as bonded to O, F or N within 2.65, 2.35 and 2.5 Å, and to Cl within 0.35 more. Two anions are bonded within 2.1 Å, or 2.3 with Cl. A metal's count of O leaves out an added O₂. Its bond to O is broken or made if it passes that length by 0.15 Å on both sides. Coordinates are in Å from the middle of the defect's anions, or from the O that has most of a lone hole, as are a form's distances to the chosen site and to other forms. The film's change leaves out any atom that is added or taken out, with its bonds.", "film's_making": "The film is modelled by 8 cubic, periodic and stoichiometric cells of 168 atoms, with no surface and no hydrogen of their own. A learned potential cooled each from a melt, at 10 K/ps from 1,900 to 700 K, at no pressure. r²SCAN relaxed the cells to zero pressure, though a cube keeps a shear stress of about 1 GPa, and aged them: it put a vacancy (neutral, and +2) or a proton at each O, or a hydride beside each metal atom, relaxed, undid that and relaxed again, and kept any form that was over 0.04 eV lower with no O–O or metal–metal bond. A wider search can still find lower ones. A sputtered or ALD film isn't made so, and its structure may differ.", "known_errors": "At 30 sites of ten such defects in three compositions, r²SCAN's search was repeated with up to twice the starts and other random shakes. Of their 55 forms, 51 kept their energy within 0.05 eV. The other four differed by 0.3 to 0.5 eV (20 to 35% of r²SCAN's mean gap), two each way, so a search can miss a lower form. In cells four times as large, relaxed again in r²SCAN at the lower cutoff and with no new search, 55 formation energies moved by 0.13 eV, and 39 levels by 0.12 (root mean squares; both about 9% of that gap). Those of charged added O, of two holes and of two trapped electrons moved by up to 0.5. At the same structures, 16 r²SCAN levels differed in VASP by 0.04 eV, and 47 formation energies by 0.08 (root mean squares; 3 and 6% of that gap).", "lab_check": "No energy or level of this defect in an amorphous film was compared with a measurement, so those and their trends with composition are unchecked. In crystals, the enthalpies of making ZnF₂ and GaF₃ from their metals' oxides and F₂, with O₂ given off, were compared with measured ones, at 298 K and with r²SCAN's harmonic modes. HSE06's were 2.5% off (0.05 eV for each F; a root mean square), within our bar of 0.2 eV, r²SCAN's and DD-PBE0's 3%, and HISS's 6%. HSE06's gap of amorphous InGaZnO₄ is 21% under measured ones, and DD-PBE0's and HISS's are 8 to 9% over.", "cell": {"atoms": "In24 Ga24 Zn24 O96", "side_Å": 12.92, "film's_density_g/cm³": 5.84}, "site": "cell 3, site 110, an O that was chosen at random, apart from its cell's others, though its defect then led to a lower form of the cell", "cell's_gap_eV": {"r²SCAN": 1.22, "HSE06": 2.35, "DD-PBE0": 3.3, "HISS": 3.25, "HSE06, relaxed": 2.42}, "calculated_static_permittivity_in_the_correction": 13.1, "charges": [{"charge": "−1", "starting_structures": "54", "it_is": "a fluoride ion", "its_anions": [{"atom": "F", "its_metals_(and_how_many_O_each_has)": "Zn at 1.98 Å (4 O), Zn at 2.10 Å (4 O), Zn at 2.28 Å (4 O)", "Bader_charge_e": -0.8}], "from_the_chosen_site_Å": 3.45, "film's_change": {"furthest_move": "O by 1.62 Å", "move_over_0.5_Å": "9 O, 3 Zn, 3 Ga and 2 In", "bonds_broken": "4 In–O, 3 Ga–O and 4 Zn–O", "bonds_made": "2 In–O, 2 Ga–O and 5 Zn–O"}, "atoms_within_3.5_Å_xyz": "F 0.00 0.00 0.00; Zn 0.95 0.80 -1.54; Zn -0.70 0.36 1.94; Zn -0.34 -1.88 -1.24; O 1.26 -0.19 2.18; O -2.08 -1.60 -0.40; O -1.26 0.60 -2.31; O -2.14 1.39 0.88; O 1.12 -0.94 -2.30; In -2.70 0.46 -0.84; O 2.43 1.57 -0.33; Ga 2.47 0.91 1.39; O -1.88 -0.99 2.73", "its_own_atoms'_wavenumbers_cm⁻¹": [402, 257, 178], "formation_energy_eV": {"r²SCAN": -3.25, "HSE06": -3.43, "DD-PBE0": -3.93, "HISS": -4.29, "HSE06, relaxed": -3.45}, "of_which_the_images'_correction_in_r²SCAN_eV": 0.03, "to_add_for_a_free_energy_eV": {"against": "1 bar of F₂"}}], "notes": ["Adding this defect and undoing it lowered the cell by 0.48 eV in r²SCAN, so the search began again from the lower cell, in which the chosen O may have moved, and all values are counted from that.", "At charge −1, this is the form into which it settled while its hops were searched, 0.16 eV under the first search's lowest in r²SCAN."], "note_on_the_runs": "A run of rough relaxations has up to four, with the time of all and the steps of the longest.", "run_times": ["rough r²SCAN relaxations of a search, in our DFT code, 36 runs (168 to 169 atoms): 67 to 1,952 s each on 4 vCPUs (AMD EPYC, Intel Xeon).", "relaxations with a learned potential, and not DFT, 2 runs (169 atoms): 7 to 8 s each on one shared H100.", "r²SCAN relaxation and single point, in our DFT code, 6 runs (168 to 169 atoms): 182 to 640 s each on 8 vCPUs (AMD EPYC, Intel Xeon).", "single points in HSE06, DD-PBE0, HISS, with the search for lower states, in our DFT code, 3 runs (168 to 169 atoms): 47 to 59 s each on one H100.", "HSE06 relaxation and single point, in our DFT code, 3 runs (168 to 169 atoms): 26 to 30 s each on one H100.", "r²SCAN force constants by finite differences, in our DFT code, 3 runs (168 to 169 atoms): 204 to 501 s each on 8 vCPUs (AMD EPYC, Intel Xeon).", "the molecule F₂ in each method, with its modes, in our DFT code (2 atoms): 120 s on 8 vCPUs (AMD EPYC).", "single points in r²SCAN, HSE06, DD-PBE0, HISS, with the search for lower states, in our DFT code (168 atoms): 130 s on one H100.", "single points in HSE06, with the search for lower states, in our DFT code (168 atoms): 39 s on one H100."]}